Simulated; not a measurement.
{"subject": "Diffusion of one Sn adatom at a B step (with a triangular microfacet) of Hf(0001)", "series": ["Adatoms at a B step (with a triangular microfacet) of Hf(0001), in which the adatom changes", "Sn adatoms at a B step (with a triangular microfacet) of metals' close-packed faces, in which the substrate's metal changes"], "substrate": "The cell has Hf₁₀₈ and one adatom, in 9.48 × 22.45 Å at 90°, and is 26.1 Å high. It was cut from the hcp crystal (a = 3.160 Å in PBEsol, and r²SCAN+rVV10's c/a of 1.577), with close-packed rows along x, and its lowest 54 atoms are held. The slab is the vicinal (1 0 -1 8) face, whose straight steps have no kinks and lie only four or five rows apart. The clean slab was relaxed in each semilocal method, also from one random shake, which found nothing lower by over 0.02 eV. No other reconstruction was tried, whatever the real face does.", "method": {"PBEsol": "Plane-wave PAW in the DFT code, with a cutoff of 420 eV (the middle of a smooth one), 4 × 2 k-points shifted off Γ, Gaussian smearing of 0.15 eV extrapolated to zero, and a dipole correction. Sites and saddles were run without spin, unless a test of each found a lower magnetic state. Each site and saddle is converged to 0.03 eV/Å on DFT's own forces, and each saddle's DFT curvature along its path is negative or nearly zero, unless a doubt says otherwise. Forces had an SCF tolerance of 1e-6 eV an atom, which is looser than the default. Each energy had the default, and the program's search for lower electronic states. In a magnetic slab that search keeps the order of the slab's moments.", "r²SCAN+rVV10": "Converged in the same way at its own lattice constant (+0.8%), with a cutoff of 450 eV. Its points began at PBEsol's, and it had no search of its own for other sites or paths.", "RPBE": "Converged in the same way at its own lattice constant (+2.3%), with a cutoff of 420 eV. Its points began at PBEsol's, and it had no search of its own for other sites or paths.", "search": "The learned potential PET-MAD-S v1.6.0 and then PET-OMAD-S v1.0.0, corrected to this case's 35 PBEsol points, proposed the structures. From 23 unlike places it found 6 sites and traced 5 paths between sites, and 2 exchanges with one surface atom, of which DFT followed the lowest if it came within about 0.6 eV of the hops. Every energy here is DFT's, but which sites a saddle joins, and the stability of each point in other directions, rest on that corrected potential.", "left_out": "The energies have no zero-point or thermal part, and no spin–orbit coupling. The cell is neutral, and the surface has no defects but those named."}, "known_errors": ["Against 5 measured barriers along steps, r²SCAN+rVV10's median error is 35% (0.27 eV), and against 10 measured Ehrlich–Schwoebel barriers it is 0.15 eV (120% of their mean size), with 0.68 eV the worst. PBEsol's are 39% and 136%, and RPBE's 30% and 98%. Always guessing the median measured value would err by 18% and 0.05 eV (44%), so both miss our marks. It was noticed afterwards that one measured descent probably counts from a trap at the step's brink. Counted so, r²SCAN+rVV10's median error falls to 0.10 eV (85%), which still misses. Real steps have kinks, at which descent can be easier. On flat faces, mostly of metals, r²SCAN+rVV10's barriers have a median error of 26% against 87 measurements, which misses our mark of 20%.", "Against 26 measured adsorption energies of metal atoms, nearly all on metals, r²SCAN+rVV10's median error is 26% (0.53 eV; always guessing the measured median gives 15%), and it binds too strongly in 21. That misses our mark of 10%.", "A harder search from other starts, begun on another potential, was made for 7 random cases of this sort (1 slower one had not ended, and may do worse). It changed none of 27 barriers by over 0.03 eV, and 1 more had a value in only one of the searches. Rearranged structures are only met by chance, and it met one over 0.1 eV below the usual search's lowest in none of those cases.", "In 4 random cases at steps, one more layer with a finer k-mesh and more vacuum changed barriers by a mean of 0.02 eV (4% of their mean size) and at most 0.05 eV, and adsorption energies by a mean of 0.01 eV (1% or less of their mean size) and at most 0.01 eV. It changed one case's Ehrlich–Schwoebel barriers by more, from +0.09 to -0.06 eV by a hop, and from -0.07 to -0.16 by exchange. Wider terraces weren't tried. "], "meanings": "An adsorption energy is from the clean slab and the free atom, and is negative where the atom binds. The terrace's hop runs along the step, between the first and second rows behind the edge's own. A barrier for descending counts from the lowest site at the brink, or from the terrace's if the brink has none. An Ehrlich–Schwoebel barrier is the descent's saddle less that of the terrace's hop. In an exchange the adatom takes the place of an atom of the edge, and pushes it out to the step's foot. Exchange on the terrace and along the foot isn't covered, though on some (100) faces it is the terrace's easier move.", "doubts": ["Some of these results are doubtful; see the notes after them."], "energies_eV": {"barrier for hopping on the terrace": {"PBEsol": 0.231, "r²SCAN+rVV10": 0.209, "RPBE": 0.232}, "barrier for hopping along the step's foot": {"PBEsol": 0.272, "r²SCAN+rVV10": 0.39, "RPBE": 0.262}, "barrier for descending by a hop": {"PBEsol": 0.947, "r²SCAN+rVV10": 0.971, "RPBE": 0.876}, "Ehrlich–Schwoebel barrier, by a hop": {"PBEsol": 0.768, "r²SCAN+rVV10": 0.79, "RPBE": 0.681}, "barrier for descending by exchange": {"PBEsol": 0.145, "r²SCAN+rVV10": 0.135, "RPBE": 0.19}, "Ehrlich–Schwoebel barrier, by exchange": {"PBEsol": -0.034, "r²SCAN+rVV10": -0.046, "RPBE": -0.006}, "energy at the step's foot, from the terrace": {"PBEsol": -0.714, "r²SCAN+rVV10": -0.798, "RPBE": -0.572}, "adsorption energy at the step's foot": {"PBEsol": -5.098, "r²SCAN+rVV10": -5.203, "RPBE": -4.252}}, "agreement_between_methods": ["The barrier for hopping along the step's foot spans 0.128 eV among these 3 methods, or 42% of their mean size.", "The adsorption energy at the step's foot spans 0.951 eV among these 3 methods, or 20% of their mean size.", "Of descent by a hop and descent by exchange, descent by exchange is lower in PBEsol, r²SCAN+rVV10 and RPBE.", "They agree on the sign of each energy that more than one of them gives."], "rates_per_second": {"about": "At 25, 100, 250 and 400 °C, for crossing one copy of that saddle from the site that its barrier counts from, by transition-state theory with no tunnelling or recrossing. Every method takes PBEsol's prefactors, which treat the adatom alone, on a held slab, as a quantum harmonic oscillator. The prefactors haven't been checked against measurements, and an error of 0.1 eV in a barrier changes a rate 49-fold at 25 °C and 5.6-fold at 400 °C.", "hopping on the terrace": {"prefactor": "1.9e12, 1.9e12, 1.9e12, 1.9e12 (from vibrations of 1.8, 1.9 and 3.6 THz at the site, and 1.9 and 3.5 THz across the saddle)", "PBEsol": "2.3e8, 1.4e9, 1.1e10, 3.5e10", "r²SCAN+rVV10": "5.5e8, 2.8e9, 1.8e10, 5.1e10", "RPBE": "2.2e8, 1.4e9, 1.1e10, 3.4e10", "fastest_over_slowest": "2.4, 2, 1.7, 1.5"}, "hopping along the step's foot": {"prefactor": "1.7e12, 1.7e12, 1.7e12, 1.7e12 (from vibrations of 1.7, 3.3 and 3.5 THz at the site, and 3.1 and 3.9 THz across the saddle)", "PBEsol": "4.2e7, 3.5e8, 4.0e9, 1.5e10", "r²SCAN+rVV10": "4.3e5, 9.0e6, 2.9e8, 2.0e9", "RPBE": "6.2e7, 4.8e8, 5.0e9, 1.8e10", "fastest_over_slowest": "1.5e2, 54, 17, 9.1"}, "descending by a hop": {"prefactor": "1.2e12, 1.2e12, 1.2e12, 1.2e12 (from vibrations of 1.6, 1.8 and 3.7 THz at the site, and 2.5 and 3.7 THz across the saddle)", "PBEsol": "1.2e-4, 1.9e-1, 9.0e2, 9.7e4", "r²SCAN+rVV10": "4.6e-5, 9.2e-2, 5.3e2, 6.4e4", "RPBE": "1.9e-3, 1.8e0, 4.3e3, 3.3e5", "fastest_over_slowest": "40, 19, 8.2, 5.1"}, "descending by exchange": {"prefactor": "1.9e12, 1.9e12, 1.9e12, 1.9e12 (assumed to be that for hopping on the terrace, so these rates may be tenfold off or more)", "note": "The barrier is under 3 kT from 250 °C in r²SCAN+rVV10, and from 400 °C in PBEsol. The motion is then no longer by separate hops, and the rate is only a scale.", "PBEsol": "6.6e9, 2.1e10, 7.5e10, 1.5e11", "r²SCAN+rVV10": "9.8e9, 2.8e10, 9.4e10, 1.8e11", "RPBE": "1.2e9, 5.1e9, 2.8e10, 7.1e10", "fastest_over_slowest": "8.5, 5.5, 3.4, 2.6"}}, "sites_and_saddles_in_PBEsol": {"terrace site": {"nearest_neighbours_A": "1 Hf at 2.92, 1 Hf at 2.93, 1 Hf at 2.94", "distance_beyond_the_edge's_row_A": -4.43, "height_over_the_edge's_row_A": 2.36, "most_displaced_atom_of_the_slab": "Hf, by 0.08 Å", "adatom's_Hirshfeld_moment_muB": 0.0, "change_in_the_work_function_eV": 0.06, "atoms_around_the_adatom_A": "Sn 0.00 0.00 0.00; Hf 1.54 -0.45 -2.44; Hf -1.57 -0.45 -2.43; Hf -0.02 2.28 -1.85; Hf 3.15 2.26 -1.79; Hf -3.19 2.26 -1.79"}, "saddle on the terrace": {"energy_over_the_terrace_site_eV": 0.231, "nearest_neighbours_A": "1 Hf at 2.88, 1 Hf at 2.89, 1 Hf at 3.22", "distance_beyond_the_edge's_row_A": -3.83, "height_over_the_edge's_row_A": 2.35, "most_displaced_atom_of_the_slab": "Hf, by 0.14 Å", "adatom's_Hirshfeld_moment_muB": 0.0, "change_in_the_work_function_eV": 0.06, "adatom's_rough_share_of_the_motion_along_the_path": 0.96, "atoms_around_the_adatom_A": "Sn 0.00 0.00 0.00; Hf -0.48 -1.05 -2.64; Hf 1.12 1.72 -2.04; Hf -2.02 1.62 -1.90; Hf 2.58 -1.04 -2.44; Hf -0.50 4.23 -1.42"}, "site at the brink": {"energy_over_the_terrace_site_eV": 0.052, "nearest_neighbours_A": "1 Hf at 2.90, 1 Hf at 2.94, 1 Hf at 2.97", "distance_beyond_the_edge's_row_A": -1.61, "height_over_the_edge's_row_A": 2.39, "most_displaced_atom_of_the_slab": "Hf, by 0.07 Å", "adatom's_Hirshfeld_moment_muB": 0.0, "change_in_the_work_function_eV": 0.13, "atoms_around_the_adatom_A": "Sn 0.00 0.00 0.00; Hf 0.04 2.13 -1.97; Hf -1.52 -0.43 -2.49; Hf 1.59 -0.43 -2.47; Hf -3.12 2.10 -1.93; Hf 3.21 2.10 -1.92"}, "saddle of the descent by a hop": {"energy_over_the_terrace_site_eV": 0.999, "nearest_neighbours_A": "2 Hf at 2.82", "distance_beyond_the_edge's_row_A": 1.12, "height_over_the_edge's_row_A": 1.95, "most_displaced_atom_of_the_slab": "Hf, by 0.07 Å", "adatom's_Hirshfeld_moment_muB": 0.0, "change_in_the_work_function_eV": 0.24, "adatom's_rough_share_of_the_motion_along_the_path": 0.94, "atoms_around_the_adatom_A": "Sn 0.00 0.00 0.00; Hf 1.64 -0.66 -2.19; Hf -1.64 -0.66 -2.19; Hf 0.00 -3.26 -2.61; Hf -0.01 0.76 -4.27; Hf 1.58 3.37 -3.59; Hf -1.59 3.38 -3.59"}, "saddle of the descent by exchange": {"energy_over_the_terrace_site_eV": 0.197, "nearest_neighbours_A": "1 Hf at 2.82, 1 Hf at 2.93, 1 Hf at 2.95", "distance_beyond_the_edge's_row_A": -1.25, "height_over_the_edge's_row_A": 2.1, "most_displaced_atom_of_the_slab": "Hf, by 0.55 Å", "adatom's_Hirshfeld_moment_muB": 0.0, "change_in_the_work_function_eV": 0.1, "adatom's_rough_share_of_the_motion_along_the_path": 0.21, "atoms_around_the_adatom_A": "Sn 0.00 0.00 0.00; Hf 0.06 2.24 -1.72; Hf -1.56 -0.94 -2.30; Hf 1.64 -0.92 -2.27; Hf -2.99 1.68 -1.75; Hf 3.11 1.69 -1.75"}, "site at the step's foot": {"energy_over_the_terrace_site_eV": -0.714, "nearest_neighbours_A": "1 Hf at 2.92, 1 Hf at 2.93, 1 Hf at 3.00, 1 Hf at 3.11, 1 Hf at 3.16", "distance_beyond_the_edge's_row_A": 2.59, "height_over_the_edge's_row_A": 0.02, "most_displaced_atom_of_the_slab": "Hf, by 0.10 Å", "adatom's_Hirshfeld_moment_muB": 0.0, "change_in_the_work_function_eV": 0.11, "atoms_around_the_adatom_A": "Sn 0.00 0.00 0.00; Hf -1.27 1.59 -2.10; Hf -1.26 -2.59 -0.52; Hf 0.35 -1.19 -2.74; Hf 1.86 1.47 -2.02; Hf 1.86 -2.49 -0.56; Hf -2.83 -1.14 -2.61"}, "saddle along the step's foot": {"energy_over_the_terrace_site_eV": -0.442, "nearest_neighbours_A": "1 Hf at 2.81, 1 Hf at 2.84, 2 Hf at 3.28", "distance_beyond_the_edge's_row_A": 2.66, "height_over_the_edge's_row_A": 0.03, "most_displaced_atom_of_the_slab": "Hf, by 0.27 Å", "adatom's_Hirshfeld_moment_muB": 0.0, "change_in_the_work_function_eV": 0.08, "adatom's_rough_share_of_the_motion_along_the_path": 0.92, "atoms_around_the_adatom_A": "Sn 0.00 0.00 0.00; Hf 0.00 1.64 -2.28; Hf 0.00 -2.79 -0.53; Hf -1.57 -1.21 -2.61; Hf 1.57 -1.21 -2.61; Hf 3.13 1.42 -2.02; Hf -3.13 1.42 -2.02; Hf -3.16 -2.62 -0.57; Hf 3.16 -2.62 -0.57"}}, "clean_surface": {"work_function_eV": {"PBEsol": 4.03, "r²SCAN+rVV10": 4.02, "RPBE": 3.82}, "largest_Hirshfeld_moment_of_an_atom_muB": {"PBEsol": 0.0, "r²SCAN+rVV10": 0.84, "RPBE": 0.0}}, "free_atom": {"moment_muB": {"PBEsol": 2.0, "r²SCAN+rVV10": 2.0, "RPBE": 2.0}, "has_fractional_occupations_in": ["PBEsol"]}, "notes_on_the_results": {"doubts": ["For the site at the brink, the program warned in r²SCAN+rVV10 that a lower magnetic order may exist.", "For the site at the brink and site at the step's foot, the program warned in RPBE that it couldn't rule out a lower magnetic state.", "The clean slab is magnetic in r²SCAN+rVV10 (up to 0.84 μB on an atom), but not in PBEsol and RPBE. That magnetism may be an error of the functional, which its values then carry."]}, "run_times": ["r²SCAN+rVV10 relaxation of a bulk metal in the DFT code (2 atoms): 16 s on 8 vCPUs (AMD EPYC).", "r²SCAN+rVV10 relaxation of a clean slab (108 atoms): 656 s on one H100.", "PBEsol relaxation of a bulk metal in the DFT code (2 atoms): 10 s on 8 vCPUs (AMD EPYC).", "PBEsol relaxation of a clean slab, 2 runs (108 atoms): 37 to 56 s each on one H100.", "search for sites and paths on the learned potential PET-MAD-S v1.6.0 (109 atoms): 274 s on 8 vCPUs (Intel Xeon).", "PBEsol single points that steer the search in the DFT code, 5 runs (109 atoms): 13 to 47 s each on one H100.", "search for sites and paths on the learned potential PET-OMAD-S v1.0.0, corrected to the DFT points so far, 4 runs (109 atoms): 158 to 526 s each on 8 vCPUs (AMD EPYC, Intel Xeon).", "PBEsol points that settle a minimum, and its search for lower states, in the DFT code, 4 runs (109 atoms): 61 to 70 s each on one H100.", "PBEsol points that settle a saddle, and its search for lower states, in the DFT code, 4 runs (109 atoms): 79 to 97 s each on one H100.", "PBEsol single point of a clean slab, with the search for lower states, in the DFT code (108 atoms): 53 s on one H100.", "PBEsol states of a free atom in the DFT code (1 atoms): 70 s on 8 vCPUs (AMD EPYC).", "PBEsol single points for the adatom's vibrations in the DFT code, 6 runs (109 atoms): 42 to 60 s each on one H100.", "r²SCAN+rVV10 single point of a clean slab, with the search for lower states, in the DFT code (108 atoms): 179 s on one H100.", "r²SCAN+rVV10 states of a free atom in the DFT code (1 atoms): 148 s on 8 vCPUs (AMD EPYC).", "r²SCAN+rVV10 points that settle a minimum, and its search for lower states, in the DFT code, 3 runs (109 atoms): 265 to 273 s each on one H100.", "r²SCAN+rVV10 points that settle a saddle, and its search for lower states, in the DFT code, 4 runs (109 atoms): 267 to 297 s each on one H100.", "RPBE relaxation of a bulk metal in the DFT code (2 atoms): 22 s on 8 vCPUs (AMD EPYC).", "RPBE relaxation of a clean slab, 2 runs (108 atoms): 85 to 247 s each on one H100.", "RPBE single point of a clean slab, with the search for lower states, in the DFT code (108 atoms): 235 s on one H100.", "RPBE states of a free atom in the DFT code (1 atoms): 39 s on 8 vCPUs (AMD EPYC).", "RPBE points that settle a minimum, and its search for lower states, in the DFT code, 3 runs (109 atoms): 210 to 312 s each on one H100.", "RPBE points that settle a saddle, and its search for lower states, in the DFT code, 4 runs (109 atoms): 272 to 489 s each on one H100."]}